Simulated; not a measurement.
{"fragment": "Ir(C2H4)", "formula": "IrC2H4", "face": "IrAl(110)", "about": "Part of a network of reactions for the thermal atomic layer deposition of IrAl on itself. The slab was cut from the crystal at rev-vdW-DF2's lattice (a = 3.006 Å), and is 6.5 Å thick, with its lowest 50% of atoms held and Al and Ir outermost. In rev-vdW-DF2 it had the lowest surface energy, by only 1 to 3%, of 8 endings of 5 low-index faces that aren't polar, each in its smallest cell, at chemical potentials midway between those of the film's equilibria with its two neighbouring solids. In rev-vdW-DF2's tests of this slab with Cl, CO and an adatom, a finer k-mesh than the energies' moved an energy of adsorption by up to 0.04 eV (2.2%), a wider cell (where the site was the same) by 0.02 eV (1.0%), and more held layers by 0.08 eV (4.1%), where the percentages are of those energies' mean size.", "method": "Plane-wave PAW DFT. rev-vdW-DF2 made the structures and vibrations, from starts that learned potentials proposed, and r²SCAN+rVV10, optB88-vdW and RPBE are single points on those structures. optB88-vdW is close kin to rev-vdW-DF2, so their agreement shows little, and RPBE has no dispersion, so it binds large fragments too weakly. A star marks what is adsorbed. Each fragment is alone in its cell on a clean face, where a film that grows is crowded and rough. Energies are electronic, with no zero-point energy unless they say so. The slab is Al32Ir32, with its lowest 32 atoms held, in a cell of 1.02 nm² by 25 Å, with a dipole correction. Its k-mesh is 2×2 shifted for structures and 3×3 for energies, which are extrapolated from a Gaussian smearing of 0.2 eV. Each energy had a search for lower electronic states. rev-vdW-DF2's also tested for a magnet, and the other methods have spin only where it found one. Free molecules and solids were relaxed in rev-vdW-DF2 too, in cells and meshes of their own, and each method has one cutoff for them and the slab. Atoms count as bonded within 1.22 times the sum of their covalent radii plus 0.1 Å, and hollows of different stacking aren't told apart. Wavenumbers are with the slab held still, so by the reduced mass the stretch of a bond to one of its atoms is too low, by up to about half where that atom is much the lighter.", "search": "The learned potential PET-MAD relaxed 112 starts, which were made by docking it at random sites. It then tried 64 changes to the lowest. Another learned potential relaxed 144 more starts. DFT relaxed 5 of the proposed structures.", "known_errors": ["Against 9 binding energies of H, O and small molecules on Ru, Rh and Ir, derived from measurements, the mean absolute error was 0.33 eV (29% of the mean size) in rev-vdW-DF2, 0.49 (43%) in r²SCAN+rVV10, 0.33 (29%) in optB88-vdW and 0.29 (25%) in RPBE. In rev-vdW-DF2, all of them were too strong. RPBE's error is mostly that of NH₃ and two alkanes, which it binds too weakly or not at all. In rev-vdW-DF2, 7 differences between them of over 0.2 eV (0.61 on average) were 25% off, and 100% had the right sign. So rev-vdW-DF2 missed our pass mark (0.2 eV and 25%, with differences under 50% off and 85% right in sign). Trends between faces are barely tested. No measured case had a halogen, a precursor or a large ligand, or was on Mo or a compound.", "In all 26 whole reactions that were checked against tabulated enthalpies (of metal halides, carbonyls and RuO₄), all four methods put the way from the gaseous precursor to the film too far uphill, by a mean 1.6 to 1.9 eV a molecule (47% to 57% of the mean size). Their spread doesn't show this error, and how it's shared among the steps is unknown.", "A random 75 early fragments were searched again, about three times as hard and from another seed. In rev-vdW-DF2 that found a state over 0.1 eV lower (3% of a mean formation energy) in 6 of them, by at most 0.8 eV. The larger ones among them had had about 50 to 65 starts on PET-MAD, where later ones have 112."], "first_starts_that_became_something_else_on_PET-MAD": {"Ir(CH2CH)* + H*": 2, "IrH(CH2CH)*": 2, "Ir* + C2H4*": 2}, "formation_energy_eV": {"reaction": "Ir(solid) + 2 CH4(g) → Ir(C2H4)* + 2 H2(g)", "rev-vdW-DF2": 2.29, "r²SCAN+rVV10": 2.44, "optB88-vdW": 2.2, "RPBE": 2.54, "range": "0.34 eV, 14% of their mean size (0.24 eV without RPBE)", "signs": "agree"}, "in_rev-vdW-DF2": {"bonded": "Ir to 1 Al and 2 Ir", "bonds_to_the_slab_Å": {"Ir1–Al(s)": [2.48], "Ir1–Ir(s)": [2.5, 2.5]}, "own_bonds_Å": {"Ir1–C2": 2.11, "C2–H3": 1.09, "C2–H4": 1.09, "Ir1–C5": 2.12, "C2–C5": 1.43, "C5–H6": 1.09, "C5–H7": 1.09}, "bader_charge_e": -0.45, "bader_charges_e": {"Ir1": -0.35, "C2": -0.14, "H3": 0.04, "H4": 0.04, "C5": -0.12, "H6": 0.04, "H7": 0.04}, "work_function_eV": {"clean": 5.22, "with_it": 4.65}, "d_band_centre_of_the_bonded_atoms_when_clean_eV": -1.69, "largest_move_of_a_slab_atom_Å": 0.18, "wavenumbers_cm-1": "48 52 108 121 125 145 432 483 656 764 826 916 964 1176 1178 1401 1457 3002 3006 3069 3088", "poses_and_their_eV_above_it_on_the_structures_mesh": [["Ir to 2 Al and 2 Ir", -0.03], ["Ir to 1 Al and 2 Ir", 0.0]], "structure_Å": "Ir1 0.00 0.00 1.75; C2 -0.02 0.01 3.85; H3 0.88 0.51 4.23; H4 -0.18 -1.00 4.24; C5 -1.11 0.79 3.37; H6 -2.13 0.38 3.39; H7 -1.07 1.88 3.38; Al(s) -1.49 1.06 0.08; Ir(s) -0.43 -1.53 -0.18; Ir(s) 1.30 0.91 -0.18"}, "run_times": ["a search for a fragment's poses with the learned potential PET-MAD (71 atoms): 287 s on 16 vCPUs (AMD EPYC).", "relaxations with a learned potential, and not DFT (71 atoms): 16 s on one shared H100.", "rev-vdW-DF2 relaxation of a slab, 6 runs (64 to 71 atoms): 18 to 251 s each on 16 vCPUs (AMD EPYC, Intel Xeon).", "rev-vdW-DF2 single point on a slab, with a search for lower electronic states, 4 runs (64 to 71 atoms): 13 to 165 s each on 16 vCPUs (AMD EPYC).", "r²SCAN+rVV10 single point on a slab, with a search for lower electronic states, 2 runs (64 to 71 atoms): 79 to 156 s each on 16 vCPUs (AMD EPYC, Intel Xeon).", "optB88-vdW single point on a slab, with a search for lower electronic states, 2 runs (64 to 71 atoms): 30 to 38 s each on 16 vCPUs (AMD EPYC).", "RPBE single point on a slab, with a search for lower electronic states, 2 runs (64 to 71 atoms): 19 to 36 s each on 16 vCPUs (AMD EPYC, Intel Xeon).", "rev-vdW-DF2 force constants of an adsorbate by finite differences in the DFT code, 2 runs (71 atoms): 282 to 1,159 s each on 16 vCPUs (AMD EPYC, Intel Xeon)."]}